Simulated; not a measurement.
{"formula": "C6H7N5O4S", "space_group": "P-1", "property": "spin–orbit splittings at the band edges", "method": {"name": "r²SCAN with spin–orbit coupling", "program": "dft", "known_error": "In our tests on 11 semiconductors with no atom heavier than tellurium, r²SCAN's split-off energies were typically 5% under the measured ones (in Carrier and Wei, arXiv:cond-mat/0403409), while its gaps are usually too narrow, and its spin splittings have had only one test against measurement (Sakano et al., arXiv:1205.3005)."}, "notes": ["The bands, and so the gap, were made self-consistent with spin–orbit coupling, with no atom moved.", "The crystal has an inversion, which with time reversal keeps every level twofold, so no band's spins are split.", "Coordinates of k are in the reciprocal axes of the conventional cell.", "The remaining notes are on the crystal's structure and ground state.", "In a crystal of molecules, the gap in r²SCAN+rVV10 was typically 35 to 45% narrower than by G₀W₀ in our tests."], "values": {"r²SCAN_gap_without_the_coupling_eV": 3.27, "r²SCAN_gap_with_the_coupling_eV": 3.27, "valence_top_at": "zone-boundary point k = (0.5, 0.5, 0.5)", "conduction_bottom_at": "near k = (0.31, −0.35, 0.27)", "valence_spin_splitting_meV": 0, "valence_spin_splitting_coefficient_α_eV_Å": 0, "conduction_spin_splitting_meV": 0, "conduction_spin_splitting_coefficient_α_eV_Å": 0}, "structure": {"cell": {"a": 6.393, "b": 7.524, "c": 10.047, "alpha": 77.11, "beta": 75.08, "gamma": 77.94}, "sites": [["C", "2i", 0.2113, 0.2478, 0.3222], ["C", "2i", 0.2122, 0.1471, 0.2234], ["C", "2i", 0.2291, 0.2347, 0.0839], ["C", "2i", 0.2377, 0.5175, 0.1513], ["C", "2i", 0.2401, 0.4236, 0.0478], ["C", "2i", 0.2394, 0.1268, 0.9787], ["H", "2i", 0.2007, 0.1885, 0.4313], ["H", "2i", 0.2004, 0.0017, 0.2558], ["H", "2i", 0.2263, 0.5045, 0.3572], ["H", "2i", 0.2466, 0.6635, 0.1324], ["H", "2i", 0.2525, 0.4963, 0.9407], ["H", "2i", 0.2679, 0.0382, 0.691], ["H", "2i", 0.3333, 0.4661, 0.6349], ["O", "2i", 0.203, 0.7029, 0.4274], ["O", "2i", 0.2527, 0.9142, 0.5633], ["O", "2i", 0.2863, 0.5917, 0.6601], ["O", "2i", 0.4337, 0.2953, 0.5404], ["N", "2i", 0.2256, 0.4278, 0.2836], ["N", "2i", 0.2463, 0.9416, 0.0075], ["N", "2i", 0.2463, 0.1945, 0.8435], ["N", "2i", 0.2563, 0.8916, 0.8891], ["N", "2i", 0.2559, 0.0443, 0.7944], ["S", "2i", 0.3295, 0.737, 0.5189]], "relaxed_in": "r²SCAN+rVV10", "starting_structure": "a measured one from the Crystallography Open Database"}, "ground_state": {"method": "r²SCAN+rVV10", "program": "dft", "energy_above_hull_meV_per_atom": 238, "magnetic_order": "none"}, "notes_on_the_results": {"notes": ["Without the coupling, neither edge is a threefold level that lies clear of the other bands, so no split-off energy is given.", "The remaining notes are on the crystal's structure and ground state.", "Its volume ends 6% smaller than in the measured structure from which it began. The calculation leaves out thermal and zero-point expansion."]}, "run_times": {"this_property": ["r²SCAN single point (46 atoms, 24 k-points): 14 s on 4 vCPUs (AMD EPYC 9R45).", "r²SCAN single point (46 atoms, 90 k-points): 15 s on 16 vCPUs (AMD EPYC).", "r²SCAN single point with band energies, 2 runs (46 atoms, 24 k-points): 16 s (bands at 69 k-points) and 18 s (bands at 31 k-points) on 16 vCPUs (AMD EPYC).", "r²SCAN+SOC single point with band energies (46 atoms, 24 k-points, with a search for the band edges over many further k-points): 22 s on 16 vCPUs (AMD EPYC).", "Together these used 20 vCPU-minutes."]}}